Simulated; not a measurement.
{"material": "amorphous SiO₂/largely crystalline HfO₂ with an oxide layer of Pr, at 3.6×10¹⁴ cations/cm²", "family": "thinner and thicker dipole layers between amorphous silica and largely crystalline hafnia", "design": {"dopant": "Pr", "codopant": null, "share": 50, "cations": 4}, "added_cations_1e14_per_cm2": {"Pr": 3.63}, "method": "Learned potentials made this structure. NEP89 quenched the two films, and PET-MAD relaxed them, and then, with every mass set to 25 u, melted the middle of the stack at 5000 K, held it at 3200 K for 4.5 ps, cooled it to 1400 K in 9 ps and then to 100 K, and relaxed it. r²SCAN in our DFT code at 500 eV (PAW, Γ point, dipole correction) then relaxed it for up to 12 steps, towards 0.12 eV/Å. Atoms tagged 0 stayed where the potentials put them, and those tagged 2 moved as one body. The undoped stacks' and crystalline oxides' values were calculated beforehand in our DFT code, with the same PAW files. A threshold shift is the vacuum step of a blank, which is the same stack with a layer of HfO₂, less this stack's. The learned potential is poor for open 4f shells, so it melted La in place of Pr, and only the DFT relaxation tells the two apart. There Pr is trivalent, with its 4f electrons held in the core, so their levels are left out of the gap. The blank's layer has as many cations as this one. What HSE06 adds to the blank is taken from a blank with eight. No cell was tested for whether bonds still join the silica to the hafnia.", "check_against_measurements": "At this dose the method failed its check. With La, Al and Y, mean shifts from the blank were 0.165 V off, where predicting no shift gives 0.166, though the three came out in the measured order. From the stack with no layer, which wasn't the check's zero, they were 0.05 V off. The measured values were interpolated or scaled from other doses, and the other elements and quantities are unchecked at this one. No measured shift was compared for Pr.", "limits": "There is no silicon channel, gate metal or fixed charge, and the layer was put at the interface by hand. The potentials have no explicit long-range electrostatics. PET-MAD's energies favour large dipoles more than r²SCAN's do, so it probably exaggerates differences between layers. The slab's free faces can set its gap. The melt's height is fixed by an assumed volume for each oxide, which the added thickness mostly repeats.", "note": "This is one small glass. Its step scatters from glass to glass by 0.6 to 1.2 V, depending on the layer, so only the mean of many is a prediction. A state's shares are as our DFT code divides it among the atoms, and another division would give other shares.", "caution": "Some of these results are doubtful; see the notes after them.", "zero_of_the_shifts": "The blank only adds HfO₂ to HfO₂, which should shift nothing, yet its vacuum step lies 0.21 ± 0.05 V from that of the stack with no layer, for an unknown cause. So the zero of these shifts is unsure by about that much, and those from the blank were mostly more negative than the measured ones.", "threshold_shift_of_all_cells_V": {"mean": -0.309, "standard_error": 0.072, "cells": 127, "mean_from_the_stack_with_no_layer": -0.095}, "r2SCAN": {"vacuum_step_hafnia_less_silica_eV": -0.956, "slab_gap_eV": 4.627, "highest_filled_state_shares": {"O": 0.95, "Si": 0.01, "Hf": 0.04, "Pr": 0.0}, "lowest_empty_state_shares": {"O": 0.46, "Si": 0.03, "Hf": 0.16, "Pr": 0.34}, "threshold_shift_V": -1.415, "largest_force_left_eV_per_angstrom": 0.085, "dopants": {"Pr": {"effective_coordination_number": 4.67, "oxygen_bond_angstrom": 2.385, "share_of_its_oxygens_on_Si": 0.59, "share_of_its_oxygens_on_Hf": 0.59}}, "Si_O_Si_bridges": 40, "oxygens_on_one_Si": 16, "O_O_bonds": 0}, "structure_from_the_learned_potentials": {"cell_angstrom": [10.5, 10.5, 28.0], "elements": "O O Si O Si Si Si O O O O Si O O O O O O O Si O Si O Si O Si Si O O Si O Si O O O O O Si O O Si O Si Si O O Si O O O O Si Si O O O Si O Si O O O O O O O O Si O Si Si O O O O O Hf O O Hf Hf Hf O O Hf O O O O O Hf O O Hf Hf Hf Hf O O O O O Hf O Hf O O O Hf O O O O O O O Hf Hf Hf Hf Hf O Hf Hf O O O O O O Hf O O Hf O O O Hf O O Hf O O O O Pr Pr Pr O O O O Pr O", "tags": "1010111001001001011010101001001001000011101110100000010011100111011000101121211111112112222112121211112112212112222211111121211111112111122111111111111111", "positions_angstrom": [[3.796, 1.141, 9.729], [4.858, 1.587, 7.47], [5.003, 6.909, 9.339], [4.294, 5.002, 6.549], [0.252, 4.904, 11.738], [3.99, 3.36, 13.467], [3.781, 0.436, 13.146], [9.667, 4.363, 5.953], [8.791, 8.791, 8.097], [4.016, 4.558, 12.397], [9.619, 6.216, 7.616], [8.195, 3.984, 6.574], [1.74, 5.366, 11.297], [8.882, 0.385, 5.002], [7.023, 5.058, 6.218], [10.074, 4.219, 10.386], [2.601, 3.229, 5.737], [9.258, 8.412, 14.217], [7.722, 3.179, 10.818], [2.325, 1.642, 5.838], [2.632, 9.73, 12.786], [7.65, 1.052, 5.848], [5.148, 10.271, 12.581], [9.894, 7.629, 8.353], [4.194, 5.842, 10.231], [5.708, 5.776, 6.806], [1.197, 8.036, 6.077], [10.173, 9.744, 11.758], [0.794, 8.129, 7.674], [0.125, 5.529, 6.523], [5.622, 8.208, 10.044], [8.999, 10.402, 8.102], [2.305, 1.253, 7.441], [4.111, 8.249, 14.543], [0.942, 1.291, 5.095], [7.701, 0.554, 7.4], [5.988, 5.991, 8.393], [3.509, 1.893, 8.348], [7.901, 2.743, 13.628], [7.791, 7.903, 11.751], [3.305, 5.712, 11.552], [0.524, 9.231, 5.224], [8.757, 6.902, 10.987], [6.457, 9.059, 17.235], [0.221, 4.243, 13.211], [8.339, 3.732, 8.171], [2.984, 8.189, 13.398], [3.242, 3.494, 8.357], [4.696, 9.592, 6.914], [5.389, 7.23, 6.144], [7.774, 2.646, 5.795], [4.857, 0.524, 6.213], [4.173, 8.086, 6.821], [7.997, 5.703, 10.15], [3.883, 7.493, 8.315], [3.593, 0.827, 5.229], [8.529, 4.203, 9.788], [1.989, 6.349, 16.522], [9.323, 0.44, 11.193], [1.544, 5.079, 7.183], [6.196, 0.616, 5.314], [9.777, 1.874, 11.849], [5.352, 3.341, 14.334], [9.887, 7.478, 9.947], [0.556, 6.672, 5.456], [7.729, 0.689, 11.73], [3.639, 1.985, 12.598], [10.387, 0.167, 5.582], [2.803, 8.039, 5.961], [2.924, 4.26, 6.952], [8.191, 2.311, 12.141], [10.269, 0.291, 7.192], [5.079, 2.636, 19.732], [8.528, 0.765, 20.142], [6.121, 4.398, 21.174], [5.115, 2.172, 16.573], [1.846, 6.145, 22.151], [5.065, 6.135, 19.748], [3.506, 0.67, 14.69], [9.089, 7.913, 18.161], [4.053, 3.924, 16.399], [0.321, 9.408, 13.604], [2.398, 2.396, 16.656], [8.5, 7.93, 20.138], [9.531, 0.896, 21.929], [6.121, 4.261, 16.869], [0.572, 0.937, 18.912], [6.119, 0.898, 21.182], [8.317, 2.646, 22.276], [3.176, 7.896, 22.113], [7.009, 6.151, 20.556], [9.935, 9.668, 17.601], [0.387, 0.536, 14.572], [1.846, 9.642, 22.155], [4.095, 7.876, 20.273], [7.009, 2.647, 20.557], [1.574, 2.628, 18.469], [8.315, 6.14, 22.272], [9.926, 6.257, 17.294], [7.593, 6.146, 18.391], [5.558, 10.05, 16.38], [3.032, 7.759, 18.483], [9.533, 4.396, 21.916], [0.531, 4.413, 18.828], [7.002, 2.852, 15.585], [3.172, 0.894, 22.102], [0.094, 2.638, 21.213], [3.431, 7.177, 12.243], [7.009, 9.648, 20.56], [8.552, 4.563, 20.172], [2.569, 6.061, 20.286], [8.314, 9.642, 22.282], [0.094, 6.144, 21.216], [0.093, 9.642, 21.224], [6.118, 7.898, 21.183], [0.806, 4.391, 22.989], [4.109, 4.394, 20.252], [4.127, 0.899, 20.31], [3.849, 0.66, 16.596], [9.062, 4.376, 18.095], [1.497, 6.174, 18.43], [4.538, 5.914, 15.987], [9.531, 7.896, 21.925], [6.507, 6.164, 16.529], [3.174, 4.398, 22.101], [5.439, 7.779, 17.442], [7.33, 9.668, 18.477], [3.122, 0.816, 18.514], [1.512, 7.795, 13.975], [2.882, 3.728, 14.609], [3.486, 7.635, 16.462], [5.03, 9.639, 19.759], [0.806, 0.896, 22.998], [9.043, 1.04, 18.021], [10.201, 2.651, 17.314], [2.542, 9.596, 20.298], [8.493, 4.318, 16.049], [1.845, 2.643, 22.149], [0.805, 7.891, 22.996], [7.885, 2.718, 18.663], [1.471, 9.646, 18.479], [3.207, 4.351, 18.262], [0.516, 7.865, 18.969], [2.597, 2.684, 20.292], [9.184, 0.448, 9.591], [5.608, 10.411, 10.279], [6.934, 8.556, 13.744], [9.626, 6.144, 14.721], [9.753, 6.196, 12.107], [2.45, 9.5, 16.697], [7.25, 6.448, 14.671], [7.997, 1.3, 16.307], [0.654, 2.631, 14.942], [7.678, 8.226, 16.502]]}, "structure_after_r2SCAN": {"cell_angstrom": [10.5, 10.5, 28.0], "elements": "O O Si O Si Si Si O O O O Si O O O O O O O Si O Si O Si O Si Si O O Si O Si O O O O O Si O O Si O Si Si O O Si O O O O Si Si O O O Si O Si O O O O O O O O Si O Si Si O O O O O Hf O O Hf Hf Hf O O Hf O O O O O Hf O O Hf Hf Hf Hf O O O O O Hf O Hf O O O Hf O O O O O O O Hf Hf Hf Hf Hf O Hf Hf O O O O O O Hf O O Hf O O O Hf O O Hf O O O O Pr Pr Pr O O O O Pr O", "tags": "1010111001001001011010101001001001000011101110100000010011100111011000101121211111112112222112121211112112212112222211111121211111112111122111111111111111", "positions_angstrom": [[3.796, 1.103, 9.702], [4.858, 1.587, 7.47], [4.934, 6.81, 9.349], [4.294, 5.002, 6.549], [0.175, 4.731, 11.723], [3.861, 3.076, 13.284], [3.691, 0.17, 13.008], [9.667, 4.363, 5.953], [8.791, 8.791, 8.097], [4.013, 4.259, 12.207], [9.619, 6.216, 7.616], [8.195, 3.984, 6.574], [1.686, 5.07, 11.289], [8.882, 0.385, 5.002], [7.023, 5.058, 6.218], [10.008, 4.056, 10.379], [2.601, 3.229, 5.737], [9.152, 8.1, 14.17], [7.636, 3.097, 10.776], [2.325, 1.642, 5.838], [2.622, 9.438, 12.575], [7.65, 1.052, 5.848], [5.13, 10.078, 12.549], [9.894, 7.629, 8.353], [4.074, 5.657, 10.079], [5.708, 5.776, 6.806], [1.197, 8.036, 6.077], [10.073, 9.599, 11.74], [0.794, 8.129, 7.674], [0.125, 5.529, 6.523], [5.513, 8.037, 10.181], [8.999, 10.402, 8.102], [2.305, 1.253, 7.441], [4.105, 7.968, 14.388], [0.942, 1.291, 5.095], [7.701, 0.554, 7.4], [5.988, 5.991, 8.393], [3.509, 1.893, 8.348], [7.663, 2.505, 13.546], [7.777, 7.818, 11.69], [3.256, 5.438, 11.434], [0.524, 9.231, 5.224], [8.759, 6.825, 10.954], [6.296, 8.645, 17.032], [0.016, 4.07, 13.192], [8.339, 3.732, 8.171], [2.954, 7.94, 13.257], [3.242, 3.494, 8.357], [4.696, 9.592, 6.914], [5.389, 7.23, 6.144], [7.774, 2.646, 5.795], [4.857, 0.524, 6.213], [4.173, 8.086, 6.821], [7.99, 5.628, 10.14], [3.883, 7.493, 8.315], [3.593, 0.827, 5.229], [8.479, 4.124, 9.782], [1.816, 5.906, 16.308], [9.268, 0.32, 11.174], [1.544, 5.079, 7.183], [6.196, 0.616, 5.314], [9.652, 1.734, 11.912], [5.151, 3.018, 14.251], [9.891, 7.431, 9.936], [0.556, 6.672, 5.456], [7.624, 0.568, 11.551], [3.538, 1.697, 12.429], [10.387, 0.167, 5.582], [2.803, 8.039, 5.961], [2.924, 4.26, 6.952], [8.044, 2.163, 12.064], [10.269, 0.291, 7.192], [4.92, 2.222, 19.52], [8.367, 0.363, 19.913], [5.958, 3.987, 20.956], [4.963, 1.779, 16.42], [1.683, 5.733, 21.932], [4.91, 5.721, 19.529], [3.312, 0.384, 14.528], [8.936, 7.534, 17.97], [3.874, 3.547, 16.195], [0.201, 9.07, 13.552], [2.258, 2.042, 16.442], [8.345, 7.53, 19.933], [9.368, 0.484, 21.71], [5.882, 3.889, 16.781], [0.409, 0.568, 18.678], [5.956, 0.486, 20.963], [8.154, 2.234, 22.057], [3.013, 7.485, 21.894], [6.846, 5.739, 20.337], [9.783, 9.278, 17.395], [0.264, 0.179, 14.513], [1.683, 9.23, 21.936], [3.934, 7.46, 20.053], [6.846, 2.235, 20.338], [1.429, 2.258, 18.255], [8.152, 5.728, 22.053], [9.783, 5.869, 17.106], [7.443, 5.767, 18.203], [5.449, 9.679, 16.175], [2.885, 7.314, 18.242], [9.37, 3.985, 21.698], [0.368, 4.022, 18.656], [6.802, 2.485, 15.499], [3.009, 0.482, 21.884], [-0.068, 2.226, 20.994], [3.37, 6.883, 12.142], [6.846, 9.236, 20.341], [8.376, 4.141, 19.964], [2.418, 5.666, 20.079], [8.152, 9.23, 22.063], [-0.069, 5.732, 20.997], [-0.07, 9.23, 21.006], [5.956, 7.486, 20.964], [0.643, 3.98, 22.77], [3.951, 3.984, 20.044], [3.966, 0.489, 20.099], [3.722, 0.256, 16.412], [8.905, 4.006, 17.917], [1.341, 5.777, 18.228], [4.378, 5.526, 15.747], [9.368, 7.485, 21.706], [6.34, 5.751, 16.319], [3.011, 3.986, 21.882], [5.269, 7.381, 17.215], [7.187, 9.22, 18.273], [2.951, 0.434, 18.3], [1.527, 7.558, 13.934], [2.694, 3.426, 14.365], [3.296, 7.213, 16.226], [4.87, 9.23, 19.524], [0.643, 0.485, 22.779], [8.908, 0.665, 17.79], [10.056, 2.307, 17.065], [2.384, 9.183, 20.074], [8.225, 4.025, 15.926], [1.682, 2.231, 21.93], [0.642, 7.479, 22.778], [7.726, 2.32, 18.43], [1.308, 9.267, 18.266], [3.031, 3.96, 18.076], [0.361, 7.479, 18.768], [2.438, 2.272, 20.082], [9.261, 0.445, 9.574], [5.54, 10.269, 10.274], [6.784, 8.246, 13.686], [9.416, 5.805, 14.608], [9.759, 6.09, 12.056], [2.32, 9.103, 16.507], [7.057, 6.075, 14.456], [7.847, 0.914, 16.099], [0.545, 2.312, 14.763], [7.511, 7.812, 16.289]]}, "notes_on_the_results": {"known_limit": "Where our DFT code holds a lanthanide's 4f shell in the core, it uses pslibrary's PAW files with an added f projector. That projector was set by agreement with VASP, so a repeat in VASP isn't wholly independent. "}, "run_times": ["melt and quench of 2 cells with the learned potential PET-MAD, 64 runs (154 atoms): 2,975 to 7,373 s each on 4 vCPUs (AMD EPYC, Intel Xeon).", "r²SCAN relaxation in our DFT code, 128 runs (154 atoms): 126 to 710 s each on 16 vCPUs (AMD EPYC, Intel Xeon).", "HSE06 single point in our DFT code, 4 runs (154 atoms): 412 to 942 s each on 16 vCPUs (AMD EPYC, Intel Xeon)."]}